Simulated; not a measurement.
{"formula": "ZrRhCu", "space_group": "Cmcm", "property": "Bader charges", "method": {"name": "r²SCAN, with Bader's analysis of the density", "program": "our DFT code", "known_error": "In our tests on over 100 crystals, our DFT code's and VASP's mean charges of an element differed by 0.01 e in the median, and by about 0.3 e at most, in perchlorates, where our DFT code's match a calculation with all the electrons."}, "notes": ["A Bader charge is not an oxidation state: in a salt it's usually smaller, and in an alloy it also counts how the atoms share the space.", "Our own script averages the atoms' charges, and gives any maximum of the density on a bond between two like atoms of a non-metal or metalloid to those atoms.", "Electrons between the atoms, as in an electride, count as an atom's unless the density has a maximum there."], "structure": {"cell": {"a": 4.198, "b": 9.048, "c": 5.087}, "sites": [["Zr", "4c", 0, 0.2921, 0.25], ["Rh", "4c", 0, 0.6015, 0.25], ["Cu", "4a", 0, 0, 0]], "relaxed_in": "r²SCAN", "starting_structure": "a calculated one from the Alexandria database"}, "values": {"mean_charges_e": {"Zr": 1.64, "Rh": -1.4, "Cu": -0.24}, "mean_basin_volumes_Å3": {"Zr": 13.8, "Rh": 20.6, "Cu": 13.9}}, "ground_state": {"method": "r²SCAN", "program": "our DFT code", "energy_above_hull_meV_per_atom": 10, "magnetic_order": "none"}, "run_times": {"this_property": ["Our DFT code, r²SCAN single point with Bader charges (6 atoms, 960 k-points): 25 s on 4 vCPUs (AMD EPYC)."]}}